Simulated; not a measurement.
{"formula": "Cr2FeB2", "space_group": "Immm", "property": "orbital make-up of the electronic states", "method": {"name": "r²SCAN, with Löwdin's projections of the states", "program": "our DFT code", "known_error": "In our tests on 61 crystals, our DFT code and VASP agreed within 0.05 eV on a centre and 1 point on a share nine times in ten, but another choice of orbitals often changes a share by 10 to 60% of itself, and typically moves a centre by 0.1 eV, or by 0.3 for an early metal's d and 0.7 for a metal's p."}, "notes": ["Our DFT code projects the states on free atoms' orbitals, made orthogonal by Löwdin's method, and our own script averages over energy, so counts and shares are approximate.", "A shell's centre is the mean energy of the middle 80% of its filled states, over all its element's atoms, and its marks are the means around their 10% and 90% points. Its count includes its share of the bonds, so a formally empty shell has one too.", "Energies are from the Fermi level, and states are counted down to −12 eV, or −17 for Cr 3d and B 2p. A shell may have gaps between its marks, so its centre is a mean and needn't be a level. Weight in a distant band can pull a mark far out, and the centre too.", "Densities of states are of both spins, and are converged to about 5%, except beside narrow peaks and in dips. Those at the Fermi level are averaged over about 0.1 eV, so beside a steep edge they take in its tail.", "The rest of the states lies in shells that aren't named, such as most elements' outer s, or in no orbital, as between the atoms. Most metals' empty p shells aren't projected on, so their neighbours' counts and shares take in part of that weight.", "The remaining notes are on the crystal's structure and ground state.", "r²SCAN puts the magnetic metals Cr, Fe and Co too low in energy beside many of their compounds, so one that has been made can seem unstable, most of all where that element is among its competing phases.", "r²SCAN can give a metal moments that are too large, or that the real one lacks, and can choose the wrong order."], "caution": "The crystal's structure or ground state is in some doubt; see the notes after the results.", "structure": {"cell": {"a": 2.951, "b": 4.509, "c": 6.714}, "sites": [["Cr", "4i", 0, 0, 0.2951], ["Fe", "2b", 0, 0.5, 0.5], ["B", "4g", 0, 0.3075, 0]], "relaxed_in": "r²SCAN", "starting_structure": "a guess, made by putting other elements into another crystal's structure, and relaxing or resizing it with learned potentials"}, "values": {"filled_shells": {"Cr 3d": {"electrons_per_atom": 5.1, "centre_eV": -2.62, "lower_mark_eV": -5.9, "upper_mark_eV": -0.7}, "Fe 3d": {"electrons_per_atom": 6.8, "centre_eV": -2.72, "lower_mark_eV": -5.3, "upper_mark_eV": -0.8}, "B 2p": {"electrons_per_atom": 2.6, "centre_eV": -4.82, "lower_mark_eV": -8.4, "upper_mark_eV": -2.2}}, "states_at_the_fermi_level_per_eV_per_atom": 0.41, "mean_states_per_eV_per_atom_in_ranges_from_the_fermi_level": {"−1.5 to 0 eV": 0.66, "−0.3 to 0 eV": 0.41, "0 to 0.3 eV": 0.54, "0 to 1.5 eV": 0.76}, "shares_at_the_fermi_level_percent": {"Cr 3d": 61, "Fe 3d": 30, "B 2p": 7, "the rest": 3}, "states_at_the_fermi_level_per_eV_per_atom_of_its_element": {"Cr 3d": 0.62, "Fe 3d": 0.61, "B 2p": 0.067}}, "ground_state": {"method": "r²SCAN", "program": "our DFT code", "energy_above_hull_meV_per_atom": 100, "magnetic_order": "antiferromagnetic"}, "notes_on_the_results": {"notes": ["Within 1.5 eV of the Fermi level the density of states, per eV and atom and averaged over about 0.1 eV, is highest (1.08) at the upper end of that range. Within 1.5 eV of the Fermi level it is lowest (0.40) at −0.20 eV.", "The remaining notes are on the crystal's structure and ground state.", "Another structure of this formula, one built by analogy with a form of Mo₂FeB₂, in space group P4/mbm, lies 74 meV per atom below the crystal."]}, "run_times": {"this_property": ["Our DFT code, r²SCAN single point with density of states (10 atoms, 576 k-points, 3,300-point k-mesh for the density of states, spin-polarised): 60 s on 16 vCPUs (Intel Xeon)."]}}